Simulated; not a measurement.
{"material": "amorphous Nb₂O₅", "defect": "O vacancy", "method": "These results are calculated by density functional theory, in the hybrid HSE06 unless a key names another functional. The film is modelled by 6 periodic cells, with no surface, which were chosen from 8 for a low energy and a wide gap. First the learned potential PET-MAD-S 1.6 quenched them from the melt at about 60 K/ps, with springs to keep hot anions from pairing. r²SCAN then aged each by keeping whichever of over 100 local disturbances lowered it, and r²SCAN+rVV10 relaxed it to zero stress. Plain r²SCAN then relaxed its atoms once more. Each site is a random O atom of a cell. The film only relaxes about the defect, and isn't melted or annealed with it. The search can move the defect by a bond or more, and to another place at each charge. Our plane-wave PAW DFT code relaxed each charge at fixed volume and spin, first in r²SCAN (500 eV) from distorted starts and from the neighbouring charges' structures, and then in HSE06 (450 eV) from the best of those, at Γ. Spin–orbit coupling and zero-point motion are left out. Charged cells have Kumagai and Oba's correction, and vertical levels that of Gake et al., both in our own code, with the film's dielectric constants from perturbation theory in r²SCAN, at Γ in one to three of its cells.", "known_error": "In our tests, mostly on vacancies, H and main-group guests in oxides and nitrides, a site's thermodynamic level in HSE06 moved by 0.05 eV in VASP at the same structures (root mean square), by 0.2 in a cell four times as large, and by 0.2 with 60% more starts, which moved a mean of six sites by 0.1. Most hardly moved, and a few by 1 eV or more. Those starts moved HSE06's vertical levels by 0.4 eV, and formation energies in both HSE06 and r²SCAN by 0.2, apart from two sites in Si₃N₄. Where we compared them, HSE06's gaps of such cells lay from about 1.5 eV under measured ones (SiO₂ and AlN) to about 1 over (Nb₂O₅), so whether a level near an edge is in a real film's gap isn't settled.", "check_against_measurements": "In HSE06, eleven vertical levels in amorphous oxides were 0.9 eV from measured absorption, photoemission and detrapping energies (root mean square), which misses our bar of 0.6, though an absorption also has the attraction that these leave out. The error in a change was 1.2 eV, against 2.1 for predicting none. HSE06's thermodynamic levels in two silicate glasses failed against redox potentials in melts: under 80% of pairs were in order, and changes were worse than predicting none. A melt compensates each charge and these cells don't, and the errors follow the defect's charge, by about 1 eV for each unit.", "warnings": ["Some of these results are doubtful; see the notes after them."], "definitions": "A level is the Fermi level at which two relaxed charges are equal in energy, whatever barrier lies between them. A vertical level keeps the atoms of its first charge, and has no attraction between electron and hole. Each method's edges are its own highest filled and lowest empty levels of the same cell with nothing added. They can be tail states, and they and the film's own traps can lie on the miscoordinated atoms that a fast quench leaves. U is the level at which a charge gains an electron less that at which it loses one. It is given only at sites where every carrier is on or beside the defect, so its mean needn't be the difference of the mean levels. A carrier counts as spread if under about half of it lies in a sphere of 15 atoms' volume. So small a cell can't hold a shallow, hydrogen-like state. A state with no unpaired electron is spin-restricted. Each method has its own state of each charge, which is the lowest that it found, except that one with a spread carrier has to be 0.7 eV lower to count, and one with a carrier trapped elsewhere 0.5 eV. Charges that weren't tried can be lower, as the film itself can trap further carriers. A bond is any contact within 0.45 Å of the covalent radii's sum that no third atom bridges at over 80°. Formation energies have the Fermi level at the method's own valence edge, and exchange atoms with O₂ molecules. They leave out what the glass itself gained, where undoing the defect shows a gain. That as first relaxed is of the vacancy where it was made, with no search. An atom's spin or share is that in its Voronoi cell.", "charges_tried": ["+2", "+1", "0", "−1", "−2"], "site": "4 of 6", "place_angstrom": [4.6, 4.92, 0.31], "bonds_of_the_O_that_was_there_in_r2scan": "Nb at 1.95, Nb at 2.04, Nb at 2.20 Å", "the_host_cells_atoms_by_number_of_bonds_in_r2scan": {"Nb": {"5": 10, "6": 20}, "O": {"2": 56, "3": 18, "4": 1}}, "structure_before_relaxing_made_from_the_r2scan_host": {"lattice_angstrom": [[11.146, -0.055, -0.08], [-0.055, 11.798, -0.099], [-0.082, -0.099, 11.873]], "positions_angstrom": {"Nb1": [10.47, 2.58, 9.52], "Nb2": [3.68, 3.13, -0.03], "Nb3": [6.65, 0.6, 6.44], "Nb4": [0.26, 9.41, 7.47], "Nb5": [9.34, 5.57, 2.59], "Nb6": [10.39, 7.79, 9.98], "Nb7": [5.37, 7.51, 9.48], "Nb8": [9.34, 8.76, 0.7], "Nb9": [3.93, 10.33, 2.14], "Nb10": [6.55, 10.57, 11.23], "Nb11": [3.1, 10.38, 9.17], "Nb12": [10.72, 11.57, 2.55], "Nb13": [5.12, 1.11, 9.78], "Nb14": [1.64, 2.27, 4.47], "Nb15": [2.14, 8.48, 4.59], "Nb16": [8.11, 5.39, 8.42], "Nb17": [1.86, 1.75, 8.07], "Nb18": [5.87, 4.78, 1.79], "Nb19": [5.63, 8.73, 5.91], "Nb20": [1.47, 5.82, 3.43], "Nb21": [4.78, 4.15, 8.22], "Nb22": [3.64, 6.84, 0.79], "Nb23": [1.7, 0.52, 11.79], "Nb24": [6.46, 5.13, 5.18], "Nb25": [0.69, 5.01, 11.75], "Nb26": [6.64, 7.96, 3.22], "Nb27": [9.17, 11.28, 8.78], "Nb28": [8.69, 2.43, 3.81], "Nb29": [9.97, 0.53, 5.99], "Nb30": [5.19, 1.92, 3.35], "O31": [2.79, 11.34, 1.15], "O32": [0.78, 3.27, 8.57], "O33": [10.88, 1.05, 7.68], "O34": [3.73, 1.15, 11.25], "O35": [7.71, 8.61, 1.93], "O36": [5.5, 10.5, 0.78], "O37": [5.22, 9.15, 3.36], "O38": [7.05, 2.05, 2.93], "O39": [9.3, 6.78, 8.54], "O40": [10.98, 8.51, 11.62], "O41": [3.54, 8.6, 1.35], "O42": [7.61, 10.67, 9.28], "O43": [3.34, 0.56, 8.66], "O44": [4.88, 2.85, 1.57], "O45": [8.71, 8.02, 10.79], "O46": [10.67, 11.26, 4.52], "O47": [3.74, 8.68, 8.97], "O48": [4.46, 7.05, 11.06], "O49": [5.46, 6.65, 2.04], "O50": [0.68, 8.82, 5.71], "O51": [0.25, 0.19, 0.81], "O52": [9.5, 3.63, 2.65], "O53": [5.95, 8.1, 7.56], "O54": [1.2, 4.05, 4.24], "O55": [2.27, 4.12, 11.06], "O56": [5.87, 1.33, 8.02], "O57": [7.53, 4.72, 1.22], "O58": [9.52, 0.96, 10.0], "O59": [10.79, 3.33, 11.17], "O60": [5.64, 4.2, 3.63], "O61": [5.65, 6.83, 4.95], "O62": [2.4, 6.55, 4.9], "O63": [10.42, 2.09, 4.99], "O64": [6.57, 4.01, 8.55], "O65": [7.74, 6.12, 3.52], "O66": [3.76, 8.74, 5.72], "O67": [7.66, 5.62, 6.64], "O68": [9.22, 3.83, 8.86], "O69": [1.75, 1.43, 6.16], "O70": [8.4, 0.6, 7.42], "O71": [2.17, 2.29, 0.83], "O72": [9.35, 0.8, 2.59], "O73": [4.86, 10.95, 9.82], "O74": [3.19, 3.01, 7.8], "O75": [5.92, 10.69, 6.22], "O76": [4.64, 3.03, 10.05], "O77": [1.69, 10.52, 7.75], "O78": [6.51, 0.75, 10.94], "O79": [1.98, 6.66, 0.03], "O80": [2.07, 10.57, 10.63], "O81": [9.48, 6.91, 1.29], "O82": [2.92, 5.59, 2.27], "O83": [1.12, 1.07, 3.18], "O84": [2.67, 10.02, 3.59], "O85": [4.35, 5.82, 8.65], "O86": [4.84, 0.18, 3.02], "O87": [6.87, 6.36, 9.53], "O88": [1.31, 7.75, 3.05], "O89": [8.31, 10.37, 0.1], "O90": [0.3, 5.17, 1.65], "O91": [8.21, 0.77, 5.09], "O92": [1.15, 1.26, 10.05], "O93": [5.22, 4.37, 6.32], "O94": [7.29, 8.69, 4.86], "O95": [10.28, 9.82, 2.03], "O96": [6.2, 8.87, 10.42], "O97": [3.42, 2.43, 4.03], "O98": [10.58, 6.01, 3.82], "O99": [10.81, 5.98, 10.52], "O100": [10.35, 9.77, 9.21], "O101": [9.87, 10.46, 6.92], "O102": [5.71, 1.64, 5.25], "O103": [7.9, 3.68, 4.92], "O104": [0.57, 7.92, 8.5]}}, "gap_in_hse06_ev": 4.3, "gap_in_r2scan_ev": 3.21, "levels": [{"charges": "+2/+1", "above_valence_edge_in_hse06_ev": 3.68, "below_conduction_edge_in_hse06_ev": 0.62, "above_valence_edge_in_r2scan_ev": 3.01}, {"charges": "+1/0", "above_valence_edge_in_hse06_ev": 3.73, "below_conduction_edge_in_hse06_ev": 0.57, "above_valence_edge_in_r2scan_ev": 3.02}, {"charges": "0/−1", "above_valence_edge_in_hse06_ev": 4.13, "below_conduction_edge_in_hse06_ev": 0.17, "above_valence_edge_in_r2scan_ev": 3.34}, {"charges": "−1/−2", "above_valence_edge_in_hse06_ev": 4.07, "below_conduction_edge_in_hse06_ev": 0.23, "above_valence_edge_in_r2scan_ev": 3.25}, {"charges": "0/−2", "above_valence_edge_in_hse06_ev": 4.1, "below_conduction_edge_in_hse06_ev": 0.2, "above_valence_edge_in_r2scan_ev": 3.29}], "vertical_levels": [{"from_charge": "+1", "to_charge": "+2", "above_valence_edge_in_hse06_ev": 2.48, "below_conduction_edge_in_hse06_ev": 1.82}, {"from_charge": "0", "to_charge": "+1", "above_valence_edge_in_hse06_ev": 2.2, "below_conduction_edge_in_hse06_ev": 2.1}, {"from_charge": "−1", "to_charge": "0", "above_valence_edge_in_hse06_ev": 2.91, "below_conduction_edge_in_hse06_ev": 1.39}, {"from_charge": "−2", "to_charge": "−1", "above_valence_edge_in_hse06_ev": 3.41, "below_conduction_edge_in_hse06_ev": 0.89}], "u_by_charge_in_hse06_ev": {"+1": 0.05, "0": 0.4, "−1": -0.07}, "neutral_formation_energy_as_first_relaxed_in_hse06_ev": 4.53, "neutral_formation_energy_as_first_relaxed_in_r2scan_ev": 4.64, "states_in_hse06": [{"charge": "+2", "unpaired_electrons": 0, "lowest_of_the_charges_tried_at_fermi_levels": "below 3.68 eV", "formation_energy_in_hse06_ev": -2.88, "formation_energy_in_r2scan_ev": -1.41, "correction_included_in_hse06_ev": 0.0, "O_atoms_that_moved_over_1.2_angstrom_and_may_have_moved_the_defect": 1, "unpaired_electrons_tried_in_either_method": [0], "starts": {"HSE06": 1, "r²SCAN": 9}, "largest_force_ev_per_angstrom": 0.023, "relaxed_positions_of_atoms_that_moved_over_0.15_angstrom": {"Nb1": [10.54, 2.59, 9.65], "Nb2": [3.66, 2.99, -0.16], "Nb4": [0.25, 9.36, 7.29], "Nb5": [9.34, 5.77, 2.72], "Nb6": [10.29, 7.79, 9.85], "Nb7": [5.21, 7.04, 10.3], "Nb9": [4.31, 10.57, 2.2], "Nb10": [6.59, 10.42, 11.15], "Nb11": [3.16, 9.97, 9.35], "Nb12": [10.67, 11.66, 2.39], "Nb13": [5.03, 0.92, 9.67], "Nb15": [2.43, 8.6, 4.6], "Nb16": [7.96, 5.18, 8.68], "Nb17": [1.82, 1.52, 8.13], "Nb18": [5.64, 5.2, 1.87], "Nb19": [5.75, 8.69, 6.22], "Nb20": [1.57, 5.72, 3.48], "Nb21": [4.62, 4.09, 8.25], "Nb22": [3.33, 7.28, 1.38], "Nb23": [1.81, 0.34, 11.92], "Nb24": [6.51, 5.17, 5.35], "Nb25": [0.94, 5.18, 11.7], "Nb26": [6.82, 8.13, 3.45], "Nb27": [9.25, 11.13, 8.68], "Nb28": [8.47, 2.49, 3.66], "Nb29": [10.01, 0.41, 5.87], "Nb30": [5.09, 2.25, 3.53], "O32": [0.36, 2.97, 8.25], "O33": [11.34, 0.37, 7.35], "O34": [3.75, 0.98, 11.2], "O35": [8.0, 8.56, 2.21], "O36": [5.6, 10.84, 0.71], "O37": [5.54, 9.56, 3.25], "O38": [6.96, 2.34, 2.73], "O39": [9.12, 6.58, 8.81], "O41": [3.88, 9.01, 1.12], "O42": [7.77, 10.44, 9.32], "O43": [3.24, 0.32, 8.63], "O44": [4.83, 3.48, 1.22], "O46": [10.41, 11.17, 4.37], "O47": [3.69, 8.25, 9.72], "O48": [4.76, 6.22, 11.95], "O49": [5.37, 7.01, 2.48], "O50": [0.9, 9.1, 5.49], "O52": [9.46, 3.89, 2.78], "O53": [5.93, 8.14, 7.84], "O55": [2.57, 4.34, 11.13], "O57": [7.32, 5.16, 1.47], "O58": [9.67, 0.88, 9.78], "O59": [11.08, 3.53, 11.15], "O60": [5.57, 4.38, 3.63], "O61": [5.8, 6.95, 5.16], "O63": [10.68, 1.98, 5.09], "O64": [6.41, 3.92, 8.57], "O65": [7.89, 6.29, 3.82], "O67": [7.61, 5.48, 6.84], "O68": [9.08, 3.75, 9.2], "O69": [2.07, 1.53, 6.07], "O70": [8.47, 0.49, 7.34], "O72": [9.35, 1.01, 2.56], "O73": [4.91, 10.71, 9.66], "O74": [3.04, 2.97, 8.02], "O76": [4.65, 2.87, 10.02], "O77": [1.97, 9.83, 7.89], "O78": [6.5, 0.58, 10.67], "O79": [2.2, 6.93, 0.05], "O82": [3.16, 5.53, 2.37], "O83": [1.11, 0.89, 3.28], "O84": [2.99, 10.06, 3.57], "O85": [4.29, 5.68, 9.0], "O86": [4.84, 0.61, 2.78], "O87": [6.75, 6.1, 9.91], "O88": [2.06, 7.78, 2.77], "O90": [0.64, 5.31, 1.59], "O91": [8.2, 1.0, 5.04], "O94": [7.35, 8.85, 5.09], "O95": [10.33, 9.9, 1.92], "O96": [6.04, 8.6, 10.88], "O97": [3.31, 2.6, 3.8], "O98": [10.83, 6.28, 3.66], "O99": [11.15, 6.18, 10.4], "O100": [10.54, 9.76, 9.17], "O101": [9.75, 10.25, 6.85], "O104": [0.04, 7.75, 8.0]}}, {"charge": "+1", "unpaired_electrons": 1, "carriers": "on or beside the defect", "lowest_of_the_charges_tried_at_fermi_levels": "above 3.68 eV and below 3.73 eV", "formation_energy_in_hse06_ev": 0.8, "formation_energy_in_r2scan_ev": 1.59, "correction_included_in_hse06_ev": -0.03, "O_atoms_that_moved_over_1.2_angstrom_and_may_have_moved_the_defect": 1, "atoms_with_most_spin": [{"atom": "Nb18", "spin": 0.75, "from_where_the_vacancy_was_made_angstrom": 1.8, "bonds": "O at 1.74, O at 2.03, O at 2.10, O at 2.14, O at 2.21, O at 2.70 Å"}], "unpaired_electrons_tried_in_either_method": [1], "starts": {"HSE06": 2, "r²SCAN": 17}, "largest_force_ev_per_angstrom": 0.047, "relaxed_positions_of_atoms_that_moved_over_0.15_angstrom": {"Nb2": [3.69, 2.9, -0.06], "Nb4": [0.25, 9.51, 7.29], "Nb5": [9.29, 5.71, 2.64], "Nb6": [10.35, 7.8, 9.82], "Nb7": [5.23, 7.02, 10.3], "Nb9": [4.28, 10.53, 2.25], "Nb10": [6.58, 10.41, 11.19], "Nb11": [3.19, 9.95, 9.34], "Nb12": [10.65, 11.63, 2.37], "Nb13": [5.05, 0.9, 9.69], "Nb14": [1.48, 2.17, 4.55], "Nb15": [2.38, 8.57, 4.61], "Nb16": [7.99, 5.21, 8.59], "Nb17": [1.86, 1.43, 8.14], "Nb18": [5.71, 5.12, 1.74], "Nb19": [5.75, 8.73, 6.13], "Nb21": [4.67, 4.03, 8.32], "Nb22": [3.4, 7.25, 1.44], "Nb23": [1.8, 0.28, 11.9], "Nb25": [1.01, 5.19, 11.67], "Nb26": [6.77, 8.04, 3.37], "Nb27": [9.19, 11.13, 8.68], "Nb28": [8.45, 2.48, 3.68], "Nb29": [9.97, 0.33, 5.87], "Nb30": [5.03, 2.27, 3.45], "O32": [0.36, 2.82, 8.14], "O33": [11.39, 0.12, 7.33], "O34": [3.73, 0.93, 11.2], "O35": [7.91, 8.51, 2.1], "O36": [5.61, 10.82, 0.75], "O37": [5.48, 9.51, 3.29], "O38": [6.97, 2.3, 2.73], "O39": [9.22, 6.53, 8.79], "O41": [3.86, 8.99, 1.13], "O42": [7.72, 10.44, 9.32], "O43": [3.29, 0.24, 8.64], "O44": [4.78, 3.21, 1.44], "O46": [10.35, 11.12, 4.36], "O47": [3.74, 8.22, 9.68], "O48": [4.81, 6.18, 11.92], "O49": [5.32, 6.99, 2.43], "O50": [0.87, 9.16, 5.5], "O52": [9.47, 3.83, 2.76], "O53": [5.97, 8.21, 7.75], "O55": [2.66, 4.29, 11.22], "O57": [7.41, 5.06, 1.38], "O58": [9.64, 0.9, 9.76], "O59": [11.15, 3.55, 11.02], "O60": [5.56, 4.32, 3.68], "O61": [5.76, 6.9, 5.14], "O62": [2.18, 6.63, 4.94], "O63": [10.68, 1.91, 5.16], "O64": [6.45, 3.9, 8.61], "O65": [7.86, 6.26, 3.74], "O67": [7.59, 5.47, 6.8], "O68": [9.11, 3.73, 9.09], "O69": [2.07, 1.49, 6.1], "O71": [2.17, 2.19, 0.71], "O72": [9.35, 0.97, 2.55], "O73": [4.93, 10.69, 9.71], "O74": [3.08, 2.87, 8.11], "O76": [4.71, 2.84, 10.12], "O77": [2.03, 9.82, 7.87], "O78": [6.51, 0.58, 10.71], "O79": [2.3, 6.87, 0.07], "O81": [9.55, 6.83, 1.17], "O82": [3.12, 5.47, 2.41], "O83": [1.08, 0.86, 3.3], "O84": [2.93, 10.05, 3.58], "O85": [4.29, 5.62, 9.04], "O86": [4.8, 0.57, 2.8], "O87": [6.77, 6.17, 9.79], "O88": [2.08, 7.75, 2.78], "O90": [0.63, 5.27, 1.54], "O91": [8.2, 0.95, 5.02], "O93": [5.1, 4.42, 6.43], "O94": [7.34, 8.79, 5.01], "O96": [6.05, 8.59, 10.92], "O97": [3.27, 2.55, 3.85], "O98": [10.78, 6.23, 3.59], "O99": [11.27, 6.22, 10.36], "O100": [10.52, 9.82, 9.18], "O101": [9.64, 10.21, 6.84], "O104": [0.06, 7.88, 7.99]}}, {"charge": "0", "unpaired_electrons": 0, "carriers": "on or beside the defect", "lowest_of_the_charges_tried_at_fermi_levels": "above 3.73 eV and below 4.10 eV", "formation_energy_in_hse06_ev": 4.53, "formation_energy_in_r2scan_ev": 4.62, "other_minima": [{"uncorrected_energy_over_this_in_hse06_ev": 0.08, "unpaired_electrons": 0}, {"uncorrected_energy_over_this_in_hse06_ev": 0.44, "unpaired_electrons": 2}], "unpaired_electrons_tried_in_either_method": [0, 2], "starts": {"HSE06": 3, "r²SCAN": 24}, "largest_force_ev_per_angstrom": 0.033, "relaxed_positions_of_atoms_that_moved_over_0.15_angstrom": {"Nb1": [10.61, 2.71, 9.62], "Nb2": [3.82, 3.13, 0.08], "Nb4": [0.21, 9.69, 7.4], "Nb6": [10.39, 7.89, 9.84], "Nb9": [4.04, 10.1, 2.07], "Nb12": [10.69, 11.65, 2.38], "Nb18": [6.06, 4.8, 1.95], "Nb22": [3.79, 6.51, 0.87], "Nb23": [1.87, 0.45, 11.88], "Nb25": [0.89, 5.39, 11.86], "Nb29": [9.95, 0.32, 5.85], "O32": [0.38, 2.96, 8.12], "O33": [11.2, 0.2, 7.38], "O41": [3.76, 8.5, 1.3], "O44": [5.06, 3.0, 1.5], "O46": [10.54, 11.14, 4.36], "O47": [3.72, 8.57, 9.25], "O48": [4.65, 6.62, 11.15], "O50": [0.72, 9.1, 5.64], "O51": [0.28, 0.36, 0.74], "O55": [2.78, 4.67, 11.67], "O57": [7.58, 4.75, 1.07], "O58": [9.66, 1.06, 9.84], "O59": [11.37, 3.59, 11.03], "O62": [2.25, 6.59, 5.0], "O63": [10.32, 1.97, 5.06], "O65": [7.62, 5.99, 3.36], "O68": [9.22, 3.92, 9.17], "O69": [1.91, 1.6, 6.1], "O74": [3.08, 3.06, 8.09], "O77": [1.98, 10.3, 7.7], "O79": [1.99, 7.0, 0.25], "O80": [2.05, 10.68, 10.54], "O82": [2.82, 5.6, 2.41], "O91": [8.11, 0.65, 5.03], "O92": [1.23, 1.42, 9.94], "O95": [10.28, 9.91, 1.87], "O97": [3.41, 2.5, 3.82], "O99": [11.07, 6.2, 10.45], "O100": [10.46, 9.96, 9.21], "O101": [9.56, 10.23, 6.86], "O102": [5.62, 1.48, 5.24], "O104": [0.34, 8.08, 8.23]}}, {"charge": "−1", "unpaired_electrons": 1, "carriers": "on or beside the defect", "formation_energy_in_hse06_ev": 8.66, "formation_energy_in_r2scan_ev": 7.95, "correction_included_in_hse06_ev": 0.09, "atoms_with_most_spin": [{"atom": "Nb22", "spin": 0.4, "from_where_the_vacancy_was_made_angstrom": 2.5, "bonds": "O at 1.85, O at 1.87, O at 2.01, O at 2.10, O at 2.16, O at 2.19 Å"}, {"atom": "Nb18", "spin": 0.28, "from_where_the_vacancy_was_made_angstrom": 1.6, "bonds": "O at 1.70, O at 2.06, O at 2.08, O at 2.15, O at 2.43 Å"}], "other_minima": [{"uncorrected_energy_over_this_in_hse06_ev": -0.21, "unpaired_electrons": 1, "carriers": "some trapped elsewhere in the film"}, {"uncorrected_energy_over_this_in_hse06_ev": 0.0, "unpaired_electrons": 3, "carriers": "some trapped elsewhere in the film"}], "unpaired_electrons_tried_in_either_method": [1, 3], "starts": {"HSE06": 5, "r²SCAN": 29}, "largest_force_ev_per_angstrom": 0.038, "relaxed_positions_of_atoms_that_moved_over_0.15_angstrom": {"Nb1": [10.45, 2.69, 9.67], "Nb4": [0.25, 9.32, 7.27], "Nb5": [9.54, 5.77, 2.72], "Nb6": [10.27, 7.85, 9.89], "Nb7": [5.21, 7.36, 9.8], "Nb9": [4.06, 10.49, 2.12], "Nb15": [2.42, 8.48, 4.56], "Nb16": [7.96, 5.33, 8.5], "Nb18": [5.38, 4.81, 1.68], "Nb19": [5.77, 8.71, 6.05], "Nb20": [1.62, 5.7, 3.49], "Nb22": [3.52, 7.05, 1.18], "Nb25": [0.78, 5.23, 11.8], "Nb30": [5.26, 2.05, 3.29], "O32": [0.56, 3.22, 8.48], "O33": [11.0, 0.77, 7.54], "O36": [5.59, 10.78, 0.73], "O37": [5.38, 9.3, 3.34], "O39": [9.16, 6.69, 8.67], "O41": [3.85, 8.89, 1.16], "O42": [7.76, 10.61, 9.3], "O44": [4.69, 2.78, 1.58], "O47": [3.65, 8.55, 9.27], "O48": [4.51, 6.73, 11.36], "O49": [5.36, 6.78, 2.27], "O50": [0.87, 8.88, 5.51], "O52": [9.43, 3.86, 2.73], "O55": [2.36, 4.39, 11.16], "O57": [6.85, 4.71, 0.83], "O59": [10.86, 3.51, 11.23], "O65": [7.93, 6.18, 3.58], "O68": [9.09, 3.83, 9.04], "O72": [9.43, 0.95, 2.56], "O74": [3.06, 3.03, 7.91], "O77": [1.77, 10.24, 7.76], "O78": [6.51, 0.75, 10.78], "O79": [1.96, 6.87, 0.19], "O82": [3.08, 5.33, 2.3], "O84": [2.82, 10.03, 3.57], "O86": [4.95, 0.29, 3.02], "O87": [6.74, 6.27, 9.63], "O88": [2.18, 7.61, 2.82], "O90": [0.4, 5.27, 1.73], "O94": [7.32, 8.63, 4.99], "O96": [6.06, 8.83, 10.59], "O98": [10.89, 6.32, 3.82], "O99": [10.97, 6.14, 10.47], "O101": [9.83, 10.34, 6.84], "O104": [0.27, 7.79, 8.2]}}, {"charge": "−2", "unpaired_electrons": 0, "carriers": "on or beside the defect", "lowest_of_the_charges_tried_at_fermi_levels": "above 4.10 eV", "formation_energy_in_hse06_ev": 12.73, "formation_energy_in_r2scan_ev": 11.2, "correction_included_in_hse06_ev": 0.26, "other_minima": [{"uncorrected_energy_over_this_in_hse06_ev": -0.16, "unpaired_electrons": 2, "carriers": "some trapped elsewhere in the film"}, {"uncorrected_energy_over_this_in_hse06_ev": 0.16, "unpaired_electrons": 4, "carriers": "some trapped elsewhere in the film"}], "unpaired_electrons_tried_in_either_method": [0, 2, 4], "starts": {"HSE06": 3, "r²SCAN": 26}, "largest_force_ev_per_angstrom": 0.032, "relaxed_positions_of_atoms_that_moved_over_0.15_angstrom": {"Nb1": [10.46, 2.69, 9.7], "Nb2": [3.68, 3.26, -0.12], "Nb4": [0.25, 9.33, 7.27], "Nb5": [9.56, 5.76, 2.72], "Nb6": [10.26, 7.84, 9.88], "Nb7": [5.22, 7.39, 9.74], "Nb9": [4.08, 10.41, 2.1], "Nb15": [2.42, 8.46, 4.55], "Nb16": [7.96, 5.32, 8.51], "Nb18": [5.39, 4.81, 1.68], "Nb19": [5.78, 8.71, 6.04], "Nb20": [1.63, 5.7, 3.52], "Nb22": [3.64, 6.9, 1.15], "Nb25": [0.76, 5.28, 11.84], "Nb30": [5.23, 2.04, 3.27], "O32": [0.55, 3.23, 8.48], "O33": [10.98, 0.77, 7.55], "O36": [5.6, 10.77, 0.72], "O37": [5.42, 9.32, 3.37], "O39": [9.16, 6.71, 8.66], "O41": [3.92, 8.82, 1.2], "O42": [7.76, 10.63, 9.29], "O44": [4.66, 2.78, 1.57], "O47": [3.65, 8.58, 9.2], "O48": [4.47, 6.76, 11.28], "O49": [5.38, 6.78, 2.34], "O50": [0.86, 8.87, 5.51], "O52": [9.41, 3.85, 2.74], "O55": [2.31, 4.38, 11.15], "O57": [6.83, 4.78, 0.76], "O59": [10.85, 3.5, 11.25], "O62": [2.33, 6.48, 5.03], "O65": [7.94, 6.18, 3.58], "O68": [9.1, 3.83, 9.06], "O72": [9.42, 0.94, 2.56], "O74": [3.05, 3.05, 7.91], "O77": [1.77, 10.27, 7.73], "O78": [6.52, 0.76, 10.78], "O79": [1.94, 6.84, 0.24], "O82": [3.06, 5.28, 2.35], "O84": [2.83, 10.01, 3.57], "O87": [6.74, 6.28, 9.62], "O88": [2.18, 7.58, 2.85], "O90": [0.38, 5.24, 1.77], "O94": [7.35, 8.63, 5.0], "O96": [6.07, 8.84, 10.56], "O98": [10.88, 6.32, 3.85], "O99": [10.94, 6.14, 10.48], "O101": [9.84, 10.34, 6.83], "O104": [0.28, 7.8, 8.2]}}], "notes_on_the_results": {"warnings": ["A later check found that this learned potential's quench tends to leave Nb₂O₅ too open. We haven't tested how that affects the defects."]}}